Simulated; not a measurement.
{"formula": "La2SiO4(CN2)", "space_group": "P2_1/c", "property": "lattice thermal conductivity", "of": {"temperature_K": 300}, "method": {"name": "the phonons' Boltzmann equation with three-phonon, four-phonon and isotope scattering, and wave-like tunnelling between branches, on forces from r²SCAN", "program": "The DFT code, phono3py 4.13 and FourPhonon 1.3, with our own scripts for the force constants", "known_error": "In our test of r²SCAN near 300 K on 44 crystals that are bonded in three dimensions, it lay typically 13% above single crystals' measured values and 50% above polycrystals', and one in ten was off by a factor of 2."}, "notes": ["The crystal is taken as perfectly ordered, and any mixing of its elements on one kind of site, as in a solid solution, would usually lower the conductivity, and greatly if their masses differ widely.", "The conductivity is a mean over directions, for the perfect lattice as it is at 0 K, whether or not that survives to this temperature.", "The force constants were fitted to the forces in 70 randomly displaced supercells, with Born charges found by perturbation theory with r²SCAN.", "The strongest bonds set the cubic forces' share, which says little of a loosely held atom.", "The carriers' medians are weighted by the heat that each mode carries, and that of the free path needn't be the product of the other two. These medians follow whichever modes still carry the heat, so more scattering can raise them.", "Branches are counted from the lowest at each wavevector.", "The phonons' mesh has 147 wavevectors, and a listed mode's share of the heat is that of all its equivalent wavevectors together. The modes nearest Γ also stand for the longer waves that the mesh misses, so their shares, and those of the lowest frequencies, depend on the mesh.", "Tunnelling between branches is in the conductivity, and is left out of the shares of the heat and of the medians.", "The grains' walls are taken to scatter every phonon. The values by axis within one grain have the bulk crystal's tunnelling.", "An element's sites are numbered in the order in which the structure lists them.", "Wavevectors q are in the reciprocal axes of the conventional cell.", "The remaining notes are on the crystal's structure and ground state.", "The gap in r²SCAN is typically 20 to 30% too narrow, by our tests."], "values": {"conductivity_W_per_m_K": 1.4, "conductivity_by_axis_W_per_m_K": {"a": 1.4, "b": 1.4, "c": 1.3}, "principal_conductivities_W_per_m_K": [1.2, 1.4, 1.5], "isotopically_pure_conductivity_W_per_m_K": 1.4, "conductivity_in_100_nm_grains_W_per_m_K": 1.3, "conductivity_by_axis_within_one_100_nm_grain_W_per_m_K": {"a": 1.3, "b": 1.3, "c": 1.2}, "frequency_below_which_heat_is_carried_in_100_nm_grains_cm-1": {"50%": 59, "90%": 311}, "percent_of_heat_by_the_lowest_three_branches_in_100_nm_grains": 48, "lattice_thermal_diffusivity_mm2_per_s": 0.63, "isochoric_heat_capacity_MJ_per_m3_K": 2.16, "heat_carriers": {"median_free_path_nm": 7.3, "median_speed_km_per_s": 2.4, "median_lifetime_ps": 2.6, "percent_of_heat_capacity_that_carries_half_the_heat": 1.0}, "frequency_below_which_heat_is_carried_cm-1": {"50%": 56, "90%": 287}, "percent_of_heat_by_frequency_cm-1": {"0 to 50": 40, "50 to 100": 32, "100 to 150": 8, "150 to 200": 4, "200 to 250": 4, "250 to 300": 4, "300 to 350": 2, "350 to 400": 2, "400 to 450": 3, "over 450": 3}, "percent_of_heat_by_branch": {"1": 19, "2": 23, "3": 11, "4": 3, "5": 7, "6": 2, "7 to 120": 35}, "modes_that_carry_the_most_heat": [{"branch": 2, "at": "q = (0, 1/3, 0)", "equivalent_wavevectors": 2, "frequency_cm-1": 25, "speed_km_per_s": 2.8, "lifetime_ps": 14, "percent_of_heat": 2.8}, {"branch": 2, "at": "q = (0, 1/3, 1/7)", "equivalent_wavevectors": 4, "frequency_cm-1": 39, "speed_km_per_s": 3.4, "lifetime_ps": 5.8, "percent_of_heat": 2.6}, {"branch": 3, "at": "q = (1/7, 0, −1/7)", "equivalent_wavevectors": 2, "frequency_cm-1": 52, "speed_km_per_s": 5.2, "lifetime_ps": 4.5, "percent_of_heat": 2.4}, {"branch": 5, "at": "q = (0, 1/3, 0)", "equivalent_wavevectors": 2, "frequency_cm-1": 53, "speed_km_per_s": 4.1, "lifetime_ps": 5.2, "percent_of_heat": 2.4}, {"branch": 2, "at": "q = (1/7, 1/3, −1/7)", "equivalent_wavevectors": 4, "frequency_cm-1": 43, "speed_km_per_s": 3.2, "lifetime_ps": 6.2, "percent_of_heat": 2.4}, {"branch": 3, "at": "q = (1/7, 0, 0)", "equivalent_wavevectors": 2, "frequency_cm-1": 44, "speed_km_per_s": 5.5, "lifetime_ps": 3.8, "percent_of_heat": 2.3}, {"branch": 2, "at": "q = (0, 0, 1/7)", "equivalent_wavevectors": 2, "frequency_cm-1": 20, "speed_km_per_s": 2.8, "lifetime_ps": 15, "percent_of_heat": 2.3}, {"branch": 1, "at": "q = (0, 0, 1/7)", "equivalent_wavevectors": 2, "frequency_cm-1": 18, "speed_km_per_s": 2.4, "lifetime_ps": 19, "percent_of_heat": 2.2}], "heat_capacity_weighted_anharmonic_linewidth_percent_of_frequency": 3.9, "cubic_forces_at_classical_thermal_displacements_percent_of_harmonic": 15, "four_phonon_percent_of_heat_carrying_phonons_scattering": 14, "tunnelling_percent_of_conductivity": 35}, "structure": {"cell": {"a": 6.521, "b": 12.83, "c": 6.663, "beta": 105.29}, "sites": [["La", "4e", 0.0296, 0.1455, 0.3288], ["La", "4e", 0.4128, 0.5987, 0.7188], ["Si", "4e", 0.0919, 0.0994, 0.811], ["C", "4e", 0.4736, 0.6524, 0.2337], ["O", "4e", 0.0246, 0.6656, 0.5425], ["O", "4e", 0.1062, 0.5517, 0.8704], ["O", "4e", 0.222, 0.18, 0.7022], ["O", "4e", 0.2536, 0.007, 0.9122], ["N", "4e", 0.3708, 0.7048, 0.3266], ["N", "4e", 0.4261, 0.0982, 0.3593]], "relaxed_in": "r²SCAN", "starting_structure": "a calculated one from the Materials Project"}, "ground_state": {"method": "r²SCAN", "program": "dft", "energy_above_hull_meV_per_atom": 0, "magnetic_order": "none"}, "notes_on_the_results": {"notes": ["The direction of the lowest principal value lies 27° from the normal to a and b.", "The conductivity would be 12% higher without four-phonon scattering, and unchanged in the relaxation-time approximation.", "Our own correction for the longest sound waves, which phono3py's mesh samples poorly, gives 10% of the conductivity.", "Tunnelling isn't calculated again for the mean values without four-phonon scattering, with one isotope of each element and in grains, but is held at 0.48 W/(m K).", "By the fitted force constants, the lowest optical mode at Γ is 44 cm⁻¹, with 70% of its kinetic energy on La (36% on La2 and 34% on La1) and 16% on O; and the lowest mode of the waves that double the cell, at q = (0, 1/2, 0), is 29 cm⁻¹, moving the atoms mostly along c, with 68% of its kinetic energy on La (35% on La2 and 33% on La1) and 16% on O. Under 40 cm⁻¹ the fit can be off by tens of cm⁻¹, and can hide a weak instability.", "A separate calculation of its harmonic spectrum, by frozen waves, found no imaginary mode at its own wavevectors."]}, "run_times": {"this_property": ["Drawing of randomly displaced supercells: 5 s on 4 vCPUs (Intel Xeon).", "r²SCAN single point, 74 runs: from 13 s (120 atoms, 2 k-points) to 2.0 min (200 atoms, 6 k-points) on 16 vCPUs (AMD EPYC), summing to 39 min.", "r²SCAN DFPT permittivity and Born charges with their ground state (40 atoms, 18 k-points, further k-points of its own for the field's response): 46 s on 16 vCPUs (AMD EPYC).", "phono3py and FourPhonon, phonon Boltzmann transport with three-phonon scattering and randomly sampled four-phonon processes, after a fit of force constants to given forces (40 atoms, 147 three-phonon q-points): 19 min on 16 vCPUs (AMD EPYC).", "Together these used 16 vCPU-hours."]}}